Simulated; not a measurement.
{"formula": "ScAl2CON", "space_group": "R-3m", "property": "quasiparticle band gap", "method": {"name": "G₀W₀ from r²SCAN, without phonons or spin–orbit coupling", "program": "dft", "known_error": "In our tests on 25 oxides such as SnO₂, CaO and LaAlO₃, G₀W₀ from r²SCAN missed 12 measured band gaps by 0.4 eV on average, either way, and lay 0.3 above 13 edges of absorption."}, "notes": ["Excitons absorb light below this gap: by some tens of meV in a covalent semiconductor, by up to several tenths of an eV in an oxide, and by 1 to 4 eV where molecular ions or separate groups, such as NO₂⁻ or VO₄³⁻, hold them.", "The DFT code gives the quasiparticle levels, and our own scripts extrapolate them in plane waves and k-points and interpolate them onto a denser mesh of k-points.", "Coordinates of k are in the reciprocal axes of the conventional cell."], "values": {"band_gap_eV": 1.43, "gap_type": "indirect", "valence_top_at": "Γ", "conduction_bottom_at": "zone-boundary point k = (0.5, 0, 0.5)", "least_direct_gap_eV": 2.61, "least_direct_gap_at": "Γ", "numerical_error_eV": 0.07, "quasiparticle_weight_at_valence_top": 0.77, "quasiparticle_weight_at_conduction_bottom": 0.78, "gap_between_the_same_states_in_r²SCAN_eV": 0.61, "gap_between_the_same_states_with_bare_exchange_eV": 7.4}, "structure": {"cell": {"a": 3.226, "c": 44.404}, "sites": [["Sc", "3a", 0, 0, 0], ["Sc", "3b", 0, 0, 0.5], ["Al", "6c", 0, 0, 0.1172], ["Al", "6c", 0, 0, 0.2686], ["C", "6c", 0, 0, 0.1996], ["O", "6c", 0, 0, 0.3104], ["N", "6c", 0, 0, 0.0734]], "relaxed_in": "r²SCAN", "starting_structure": "a calculated one from the Materials Cloud three-dimensional crystals database, as copied in the data set Massive Atomic Diversity"}, "ground_state": {"method": "r²SCAN", "program": "dft", "energy_above_hull_meV_per_atom": 24, "band_gap_eV": 0.43, "magnetic_order": "none"}, "notes_on_the_results": {"notes": ["G₀W₀ changes the order of the bands at the bottom's k-point: another state there starts 0.12 eV lower in r²SCAN, but G₀W₀ lifts it further.", "On 128 k-points, with the screening and the empty bands cut off at 100 eV, G₀W₀'s gap is an unconverged 1.29 eV. Extrapolating the mesh, from 49 and 128 points, changes that by +0.01 eV. Extrapolating the basis, by runs with harder PAW files and cutoffs of up to 260 eV on a coarser mesh, and by a remainder that is fitted to higher cutoffs in small cells, changes it by +0.13 eV. The numerical error is about ±0.07 eV, mostly from the basis."]}, "run_times": {"this_property": ["G₀W₀@r²SCAN quasiparticle energies with their ground state, 4 runs (12 atoms): from 6 s (16 k-points, 335 bands, 100 eV screening cutoff) to 20 s (16 k-points, 374 bands, 105 eV screening cutoff) on 4 vCPUs (AMD EPYC), summing to 53 s.", "G₀W₀@r²SCAN quasiparticle energies with their ground state, 2 runs (12 atoms): 10 s (128 k-points, 335 bands, 100 eV screening cutoff) and 20 s (16 k-points, 1,318 bands, 260 eV screening cutoff) on 16 vCPUs (AMD EPYC).", "r²SCAN single point with band energies (12 atoms, 200 k-points, bands at 23 k-points): 5 s on 4 vCPUs (Intel Xeon 6975P-C).", "Together these used 12 vCPU-minutes."]}}